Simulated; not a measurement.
{"material": "amorphous B₀.₉Nb₀.₁O₁.₆ on 4H-SiC", "family": "amorphous insulators on GaN and silicon carbide", "design": {"channel": "4H-SiC", "host": "B", "guest": "Nb", "share": 0.1, "nitrogen": 0}, "what": "one cell of amorphous B₀.₉Nb₀.₁O₁.₆", "formula": "Nb5B45O80", "method": "Quenched from the melt with the learned potential PET-MAD, which also gave the vibrations, and relaxed with its cell in r²SCAN (our DFT code). The gap with vibrations is from one snapshot, so its difference from the gap at rest is noisy. A gap is at Γ. It passes over one filled level for every 20 anions, and up to as many empty ones that are spread over fewer than ten atoms. The optical permittivity is from r²SCAN in VASP.", "check_against_measurements": {"summary": "Barriers for holes were compared with 18 photoemission values from three groups, mostly of simple oxides on GaN. A change of insulator within one group's values was 0.63 eV off, against 1.03 eV for predicting no change, but among the metal oxides alone it was hardly better than predicting no change. Barriers for electrons failed the same check (1.6 eV off, no better than no change), and oxynitrides, the interface's own dipole and the other properties are unchecked.", "properties": {"barrier for holes": {"bar": "missed, with an error in a change of 0.63 eV, where 0.5 was allowed and predicting no change gives 1.03", "least_change_taken_as_resolved": "0.65 eV"}}, "failed": {"barrier for electrons": "an error in a change of 1.63 eV, against a bar of 0.50 and 1.60 for predicting no change"}}, "known_limit": "Against 12 measured cases on GaN and SiC, ten of this method's conduction edges were within about 0.8 eV, as often high as low. MgO's was about 3 eV too low, and that of an oxide of Al and Ti 1.5 eV too high. So a change in the barrier for electrons between insulators was no better than predicting none.", "caveats": ["By our own rule, a cell is partly crystallised if its cations' strongest Bragg peak is over half a perfect crystal's. Glassy ones have 0.15 to 0.4 of it, and some lie between.", "The hybrid's gaps of these glasses can miss those of real films by about 2 eV either way. Silica's is 9.9 eV against a measured 8.9 (Afanas'ev and Stesmans, 2000), and MgO's barriers on GaN are 2.3 eV for holes and 0.1 for electrons, against a measured 1.2 and 2.8 (Supardan and colleagues, 2019)."], "quench_ps": 13.8, "partly_crystallised": false, "density_g_cm3": 1.93, "optical_permittivity_zz": 2.189, "gap_ev": {"r2scan": 4.626, "hse06": 5.798, "dielectric_dependent_pbe0": 8.696, "dielectric_dependent_pbe0_with_vibrations": 8.095}, "cations": {"B": {"anions_around": 3.0, "median_bond_angstrom": 1.366}, "Nb": {"anions_around": 5.6, "median_bond_angstrom": 1.924}}, "largest_force_left_ev_angstrom": 0.08, "structure_from_learned_potential": {"lattice_angstrom": [[12.609, 0.0, 0.0], [0.0, 12.609, 0.0], [0.0, 0.0, 12.609]], "sites_fractional": [["O", 0.369, 0.2473, 0.9093], ["O", 0.5463, 0.1303, 0.6661], ["O", 0.3282, 0.1368, 0.258], ["B", 0.9485, 0.6686, 0.6979], ["B", 0.3946, 0.1519, 0.8669], ["B", 0.71, 0.2903, 0.7192], ["O", 0.7452, 0.1599, 0.257], ["O", 0.8526, 0.3708, 0.347], ["Nb", 0.0542, 0.6089, 0.2339], ["O", 0.7773, 0.9914, 0.084], ["O", 0.3256, 0.5477, 0.0835], ["B", 0.6611, 0.8624, 0.386], ["O", 0.5263, 0.806, 0.6673], ["O", 0.2279, 0.1517, 0.6021], ["Nb", 0.6191, 0.0799, 0.7903], ["O", 0.3126, 0.1001, 0.8197], ["O", 0.5953, 0.6295, 0.6621], ["O", 0.671, 0.956, 0.7236], ["B", 0.087, 0.9272, 0.0854], ["O", 0.6905, 0.3813, 0.9472], ["O", 0.0516, 0.8552, 0.0131], ["O", 0.9629, 0.3358, 0.2007], ["B", 0.4749, 0.1894, 0.611], ["O", 0.195, 0.6757, 0.5188], ["O", 0.4689, 0.2976, 0.6192], ["Nb", 0.2978, 0.5609, 0.2315], ["O", 0.9673, 0.5905, 0.6264], ["B", 0.0542, 0.3363, 0.7413], ["O", 0.0403, 0.2939, 0.8396], ["O", 0.6773, 0.6887, 0.2754], ["B", 0.9375, 0.6802, 0.8881], ["O", 0.6522, 0.9485, 0.3224], ["B", 0.5608, 0.1604, 0.0888], ["B", 0.7687, 0.4074, 0.4032], ["Nb", 0.7522, 0.0271, 0.2331], ["B", 0.4964, 0.5817, 0.6663], ["O", 0.0194, 0.4375, 0.7215], ["B", 0.7423, 0.8748, 0.7093], ["B", 0.8833, 0.6871, 0.0768], ["O", 0.8866, 0.9805, 0.2889], ["B", 0.9658, 0.4831, 0.6402], ["B", 0.948, 0.866, 0.7147], ["B", 0.3393, 0.2055, 0.3407], ["O", 0.4041, 0.1398, 0.5463], ["B", 0.5302, 0.3767, 0.6621], ["O", 0.7951, 0.6963, 0.138], ["O", 0.9827, 0.6762, 0.1194], ["O", 0.1503, 0.5076, 0.1942], ["B", 0.1692, 0.626, 0.4266], ["O", 0.2054, 0.9623, 0.7558], ["O", 0.7067, 0.4887, 0.3673], ["O", 0.3029, 0.8658, 0.1926], ["O", 0.6271, 0.3587, 0.7065], ["B", 0.3158, 0.521, 0.9799], ["O", 0.0544, 0.8972, 0.3237], ["B", 0.3864, 0.1128, 0.1697], ["B", 0.602, 0.3294, 0.9818], ["B", 0.2702, 0.7001, 0.9049], ["B", 0.968, 0.3135, 0.9162], ["B", 0.3005, 0.1658, 0.5244], ["B", 0.7939, 0.3623, 0.972], ["B", 0.6044, 0.6927, 0.3559], ["O", 0.367, 0.6966, 0.24], ["O", 0.9412, 0.5122, 0.2595], ["O", 0.1249, 0.8513, 0.4886], ["B", 0.2833, 0.7622, 0.2125], ["O", 0.3931, 0.4527, 0.2698], ["O", 0.7113, 0.7745, 0.6818], ["O", 0.1121, 0.2846, 0.6659], ["O", 0.0718, 0.6458, 0.3801], ["O", 0.4153, 0.2815, 0.3438], ["B", 0.1066, 0.0013, 0.7361], ["O", 0.014, 0.9661, 0.155], ["O", 0.8676, 0.6819, 0.9706], ["O", 0.6162, 0.2367, 0.0366], ["O", 0.9012, 0.6444, 0.7935], ["B", 0.9162, 0.4066, 0.269], ["B", 0.0386, 0.8544, 0.423], ["O", 0.024, 0.9337, 0.7469], ["O", 0.6829, 0.0348, 0.9244], ["O", 0.8458, 0.8983, 0.7267], ["O", 0.8043, 0.3085, 0.6701], ["O", 0.3906, 0.9428, 0.7462], ["B", 0.6927, 0.0292, 0.0294], ["O", 0.4085, 0.6438, 0.6768], ["O", 0.867, 0.3484, 0.8926], ["B", 0.7772, 0.7097, 0.2432], ["O", 0.2932, 0.5953, 0.9048], ["B", 0.2808, 0.9519, 0.1314], ["O", 0.7046, 0.2025, 0.7842], ["O", 0.4853, 0.4748, 0.6595], ["B", 0.8503, 0.8073, 0.401], ["O", 0.2709, 0.1917, 0.4242], ["O", 0.5559, 0.6009, 0.387], ["O", 0.2041, 0.7492, 0.9764], ["B", 0.0993, 0.7723, 0.9631], ["O", 0.6112, 0.0627, 0.1002], ["B", 0.61, 0.7372, 0.6693], ["O", 0.0846, 0.1042, 0.7103], ["O", 0.3603, 0.0249, 0.1136], ["B", 0.4029, 0.3446, 0.9401], ["O", 0.7478, 0.3613, 0.4996], ["O", 0.1883, 0.708, 0.2086], ["B", 0.9295, 0.3283, 0.099], ["O", 0.8573, 0.7468, 0.3087], ["O", 0.8269, 0.3595, 0.0755], ["O", 0.3158, 0.762, 0.8296], ["O", 0.4663, 0.179, 0.1363], ["O", 0.2422, 0.5648, 0.3771], ["O", 0.1869, 0.968, 0.0821], ["O", 0.5806, 0.7891, 0.3993], ["O", 0.9962, 0.2955, 0.0201], ["O", 0.0416, 0.7105, 0.8952], ["B", 0.4471, 0.383, 0.3332], ["B", 0.5997, 0.5017, 0.3787], ["O", 0.9398, 0.828, 0.4576], ["B", 0.8207, 0.3651, 0.5793], ["B", 0.9849, 0.9475, 0.2565], ["O", 0.3259, 0.4192, 0.9468], ["B", 0.3052, 0.0026, 0.7727], ["O", 0.2757, 0.8218, 0.5946], ["O", 0.9089, 0.4263, 0.567], ["O", 0.7556, 0.8428, 0.4385], ["B", 0.1424, 0.1806, 0.6604], ["O", 0.5063, 0.3728, 0.9576], ["O", 0.4948, 0.1113, 0.8726], ["Nb", 0.3783, 0.7937, 0.6979], ["O", 0.9769, 0.7695, 0.6737], ["B", 0.1938, 0.7825, 0.5343], ["O", 0.5384, 0.4126, 0.3824]]}, "structure_after_r2scan": {"lattice_angstrom": [[12.003, 0.287, -0.694], [0.287, 12.101, 0.708], [-0.694, 0.708, 13.303]], "sites_fractional": [["O", 0.3213, 0.2715, 0.905], ["O", 0.5366, 0.1439, 0.6563], ["O", 0.2969, 0.1805, 0.2685], ["B", 0.8935, 0.6637, 0.7082], ["B", 0.3684, 0.1948, 0.8524], ["B", 0.7035, 0.2663, 0.7179], ["O", 0.6881, 0.1569, 0.252], ["O", 0.92, 0.3107, 0.3402], ["Nb", 0.0873, 0.5945, 0.2504], ["O", 0.6932, 0.9895, 0.1076], ["O", 0.3342, 0.5529, 0.0963], ["B", 0.7079, 0.8248, 0.3885], ["O", 0.5319, 0.8357, 0.6837], ["O", 0.1536, 0.1941, 0.5674], ["Nb", 0.5886, 0.0788, 0.7941], ["O", 0.2928, 0.1245, 0.8104], ["O", 0.6038, 0.6509, 0.6757], ["O", 0.6866, 0.9675, 0.7524], ["B", 0.0554, 0.9305, 0.0668], ["O", 0.6599, 0.3902, 0.9453], ["O", 0.0181, 0.8668, 0.993], ["O", 0.9889, 0.3325, 0.1815], ["B", 0.4482, 0.2151, 0.6173], ["O", 0.2771, 0.6808, 0.5041], ["O", 0.4496, 0.3281, 0.6176], ["Nb", 0.3456, 0.5548, 0.24], ["O", 0.8605, 0.593, 0.6393], ["B", 0.9978, 0.3243, 0.7486], ["O", 0.0061, 0.269, 0.8438], ["O", 0.7274, 0.6553, 0.2844], ["B", 0.9239, 0.6767, 0.8935], ["O", 0.6703, 0.9256, 0.3391], ["B", 0.5017, 0.182, 0.0856], ["B", 0.8379, 0.3346, 0.3981], ["Nb", 0.7352, 0.0245, 0.2413], ["B", 0.5027, 0.6042, 0.689], ["O", 0.9446, 0.4279, 0.7311], ["B", 0.7597, 0.8962, 0.7191], ["B", 0.9009, 0.6687, 0.0786], ["O", 0.895, 0.0071, 0.2692], ["B", 0.8758, 0.4811, 0.6506], ["B", 0.9612, 0.8543, 0.7033], ["B", 0.3238, 0.2235, 0.3569], ["O", 0.3503, 0.1704, 0.5846], ["B", 0.5252, 0.394, 0.6638], ["O", 0.8166, 0.677, 0.1395], ["O", 0.0101, 0.6561, 0.1197], ["O", 0.1938, 0.4907, 0.2306], ["B", 0.2455, 0.6197, 0.4257], ["O", 0.239, 0.9689, 0.7287], ["O", 0.7648, 0.4242, 0.3648], ["O", 0.3139, 0.8783, 0.1986], ["O", 0.6332, 0.3598, 0.698], ["B", 0.2973, 0.5381, 0.9991], ["O", 0.0826, 0.9295, 0.2846], ["B", 0.3425, 0.1542, 0.1843], ["B", 0.5654, 0.3471, 0.9772], ["B", 0.2709, 0.7368, 0.9095], ["B", 0.9441, 0.2978, 0.9174], ["B", 0.251, 0.1982, 0.5256], ["B", 0.7706, 0.3626, 0.9694], ["B", 0.662, 0.6478, 0.3628], ["O", 0.4072, 0.6996, 0.2308], ["O", 0.9799, 0.4869, 0.2745], ["O", 0.2026, 0.861, 0.4292], ["B", 0.3089, 0.7664, 0.2142], ["O", 0.4461, 0.4304, 0.276], ["O", 0.7257, 0.7992, 0.6817], ["O", 0.0475, 0.2856, 0.6713], ["O", 0.1336, 0.6204, 0.388], ["O", 0.4257, 0.2642, 0.3849], ["B", 0.1226, 0.986, 0.7115], ["O", 0.9756, 0.9668, 0.1241], ["O", 0.8687, 0.6647, 0.978], ["O", 0.5745, 0.2537, 0.0453], ["O", 0.8734, 0.6409, 0.8078], ["B", 0.96, 0.3772, 0.2651], ["B", 0.0987, 0.8684, 0.378], ["O", 0.0676, 0.8914, 0.7104], ["O", 0.6123, 0.014, 0.9354], ["O", 0.8716, 0.9177, 0.725], ["O", 0.785, 0.2476, 0.6566], ["O", 0.4273, 0.9838, 0.7686], ["B", 0.6059, 0.0264, 0.0336], ["O", 0.4175, 0.6688, 0.7181], ["O", 0.8341, 0.3373, 0.8943], ["B", 0.8191, 0.6829, 0.2406], ["O", 0.2775, 0.6245, 0.9247], ["B", 0.2568, 0.9684, 0.1425], ["O", 0.6954, 0.1881, 0.7991], ["O", 0.4838, 0.4983, 0.6734], ["B", 0.9154, 0.7805, 0.3793], ["O", 0.244, 0.2196, 0.4226], ["O", 0.6166, 0.5502, 0.3912], ["O", 0.1933, 0.8005, 0.9488], ["B", 0.0805, 0.7947, 0.9469], ["O", 0.5126, 0.0736, 0.0682], ["B", 0.6199, 0.7611, 0.6801], ["O", 0.0707, 0.0884, 0.6968], ["O", 0.3028, 0.0683, 0.1383], ["B", 0.3567, 0.3669, 0.9397], ["O", 0.8311, 0.2696, 0.4878], ["O", 0.2142, 0.7057, 0.2167], ["B", 0.9344, 0.3265, 0.0887], ["O", 0.915, 0.7205, 0.2947], ["O", 0.8228, 0.362, 0.0669], ["O", 0.3437, 0.7899, 0.8519], ["O", 0.4235, 0.2168, 0.1444], ["O", 0.3237, 0.5628, 0.383], ["O", 0.1619, 0.9588, 0.0802], ["O", 0.6372, 0.741, 0.4065], ["O", 0.9923, 0.2862, 0.0162], ["O", 0.0269, 0.7204, 0.8915], ["B", 0.4868, 0.35, 0.3543], ["B", 0.6581, 0.4446, 0.3856], ["O", 0.013, 0.8171, 0.4199], ["B", 0.8128, 0.314, 0.5745], ["B", 0.9853, 0.9693, 0.2262], ["O", 0.2787, 0.4342, 0.9721], ["B", 0.3226, 0.0319, 0.7702], ["O", 0.2956, 0.8369, 0.5939], ["O", 0.8244, 0.4255, 0.5764], ["O", 0.8205, 0.8047, 0.4194], ["B", 0.0945, 0.1885, 0.6485], ["O", 0.4647, 0.4003, 0.9403], ["O", 0.4768, 0.1855, 0.8388], ["Nb", 0.3849, 0.824, 0.7194], ["O", 0.9523, 0.751, 0.6747], ["B", 0.2555, 0.7904, 0.5091], ["O", 0.5912, 0.3575, 0.4028]]}, "run_times": ["r²SCAN and HSE06 on the channel's crystal in our DFT code (8 atoms): 8 s on 16 vCPUs (Intel Xeon).", "melt, quench and vibrations of the glass with PET-MAD, 6 runs (130 atoms): 2,353 to 3,696 s each on 4 vCPUs (AMD EPYC).", "r²SCAN relaxation of the glass in our DFT code, 6 runs (130 atoms): 389 to 1,082 s each on 16 vCPUs (AMD EPYC, Intel Xeon).", "levels of the glass in our DFT code, once with HSE06 and twice with dielectric-dependent PBE0, 6 runs (130 atoms): 243 to 851 s each on 16 vCPUs (AMD EPYC, Intel Xeon).", "melt and quench of the insulator on the channel with PET-MAD, 10 runs (300 atoms): 945 to 2,465 s each on 16 vCPUs (AMD EPYC).", "r²SCAN relaxation of the stack in our DFT code, 10 runs (396 atoms): 237 to 550 s each on 16 vCPUs (AMD EPYC, Intel Xeon)."]}